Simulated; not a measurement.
{"formula": "Ca8Au2Sn", "space_group": "C2/m", "property": "Bader charges", "method": {"name": "r²SCAN, with Bader's analysis of the density", "program": "our DFT code", "known_error": "In our tests on over 100 crystals, our DFT code's and VASP's mean charges of an element differed by 0.01 e in the median, and by about 0.3 e at most, in perchlorates, where our DFT code's match a calculation with all the electrons."}, "notes": ["Sites are numbered by element in the order of the structure's list, and are given only where an element's atoms differ by 0.05 e or more.", "A Bader charge is not an oxidation state: in a salt it's usually smaller, and in an alloy it also counts how the atoms share the space.", "Our own script averages the atoms' charges, and gives any maximum of the density on a bond between two like atoms of a non-metal or metalloid to those atoms.", "Electrons between the atoms, as in an electride, count as an atom's unless the density has a maximum there.", "The values leave out spin–orbit coupling."], "values": {"mean_charges_e": {"Ca": 1.19, "Au": -3.32, "Sn": -2.85}, "charges_of_unlike_sites_e": {"Ca1": 1.2, "Ca2": 1.22, "Ca3": 1.16}, "mean_basin_volumes_Å3": {"Ca": 19.3, "Au": 63.4, "Sn": 70.4}}, "structure": {"cell": {"a": 9.345, "b": 13.832, "c": 5.608, "beta": 104.17}, "sites": [["Ca", "4g", 0, 0.2405, 0], ["Ca", "4i", 0.3757, 0, 0.1938], ["Ca", "8j", 0.195, 0.1311, 0.5833], ["Au", "4h", 0, 0.3163, 0.5], ["Sn", "2a", 0, 0, 0]], "relaxed_in": "r²SCAN", "starting_structure": "a calculated one from the Alexandria database"}, "ground_state": {"method": "r²SCAN", "program": "our DFT code", "energy_above_hull_meV_per_atom": 73, "magnetic_order": "none"}, "run_times": {"this_property": ["Our DFT code, r²SCAN single point with Bader charges (11 atoms, 288 k-points): 20 s on 16 vCPUs (AMD EPYC)."]}}